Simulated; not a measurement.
{"formula": "GaF3", "space_group": "R-3c", "property": "relaxed structure and ground state", "method": {"name": "r²SCAN0", "program": "dft", "in_general": "The crystal is relaxed with density functional theory in a plane-wave PAW code, using r²SCAN0, a hybrid of r²SCAN with a quarter of exact exchange, with spin. DFT starts from a learned potential's guess (PET-MAD or PET-OMat) where that lies near the starting structure, and from the starting structure too where the guess goes far. A few collinear magnetic orders are tried wherever a moment survives, and the relaxation keeps the starting symmetry unless such an order lowers it. All this is at 0 K, for perfectly ordered crystals, without zero-point energy, spin–orbit coupling, a Hubbard U or long-range dispersion forces. Here r²SCAN relaxes each crystal first and searches its magnetic orders. r²SCAN0 then relaxes it again on a coarser k-mesh, and its energy is corrected to the usual mesh by the change that r²SCAN shows between the two. In HSE06, where we tested it, that leaves an error of about 2 meV per atom in an insulator, and up to 20 in a metal. Where both functionals give a crystal no moments and a gap of over 0.15 eV, and r²SCAN shows that the coarser mesh displaces its structure, that is corrected in the same way."}, "values": {"volume_Å3_per_atom": 11.49, "density_g_per_cm3": 4.58, "formation_energy_eV_per_atom": -3.026, "band_gap_eV": 9.37, "least_direct_gap_eV": 9.38, "magnetic_order": "none"}, "structure": {"cell": {"a": 4.95, "c": 12.999}, "sites": [["Ga", "6b", 0, 0, 0], ["F", "18e", 0.3896, 0, 0.25]], "relaxed_in": "r²SCAN0", "starting_structure": "a measured one from the Crystallography Open Database", "before_relaxation": {"space_group": "R-3c", "cell": {"a": 5.012, "c": 12.99}, "sites": [["Ga", "6b", 0, 0, 0], ["F", "18e", 0.3924, 0, 0.25]]}}, "measured": ["Measured at an unlisted temperature: a = 5.012 Å and c = 12.990 Å (Zeitschrift für Kristallographie - New Crystal Structures 216, 18, 2001; COD 8100893). The relaxed volume is 2.4% smaller. In the measured cell, the relaxed fractional coordinates put every atom within 0.02 Å of its measured place."], "notes_on_the_results": {"notes": ["Relaxed GaF₃: space group R-3c, 8 atoms in the primitive cell, 11.49 Å³ per atom, 4.58 g/cm³", "Neighbours: Ga has 6 F at 1.87 Å [GaF₆ octahedron]. F has 2 Ga at 1.87 Å (146° apart). The shortest Ga–Ga distance is 3.59 Å.", "Formation energy: −3.026 eV per atom, from α-Ga (space group Cmce) and F₂ molecules.", "Magnetism: no moments.", "r²SCAN had relaxed the crystal to 11.53 Å³ per atom.", "Band gap (r²SCAN0): 9.37 eV, indirect, from the zone-boundary point k = (0, 0.5, 1) to Γ. The least direct gap is 9.38 eV, at Γ. On this structure r²SCAN's gap is 6.43 eV, and direct. Here k is in the reciprocal axes of the conventional cell."]}, "run_times": {"this_calculation": ["r²SCAN single point, 4 runs (8 atoms): from 5 s (50 k-points) to 8 s (432 k-points) on 4 vCPUs, summing to 25 s.", "r²SCAN relaxation (8 atoms, 100 k-points, 6 steps): 7 s on 4 vCPUs (AMD EPYC).", "r²SCAN0 relaxation (8 atoms, 50 k-points, 6 steps): 37 s on 16 vCPUs (AMD EPYC).", "r²SCAN single point with band energies, 2 runs (8 atoms, 100 k-points): 5 s (bands at 102 k-points) and 5 s (bands at 11 k-points) on 4 vCPUs.", "r²SCAN0 single point with band energies (8 atoms, 4×4×4 k-mesh, bands at 2 k-points): 9 s on 16 vCPUs (AMD EPYC).", "Together these used 15 vCPU-minutes."]}}